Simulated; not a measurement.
{"formula": "La3NpO4Cl4", "space_group": "P4mm", "property": "magnetic ground state among collinear orders", "method": {"name": "r²SCAN", "program": "dft", "known_error": "On compounds of Ce, Yb and the actinides in our tests, it told rightly whether a magnet has a net moment or is an antiferromagnet in 29 of 41, and gave moments to 30 of 43 that have no magnetic order."}, "notes": ["The moments are spins alone, and a site's is that within a sphere whose radius is about 0.4 of its atom's shortest bond.", "The values with spin–orbit coupling rest on a further run, with no atom moved and the spins started along c. All the others leave it out. A small change in an actinide's spin doesn't show that the coupling matters little.", "A partly filled 5f shell has several states in r²SCAN, and a calculation can end in one that is up to 0.1 eV per atom above the lowest, with another gap and another ranking of the magnetic orders.", "The moments on neptunium are the spins alone, without the orbital moment, which opposes the spin and is usually as large or larger. The real moments on neptunium, and their order, may be quite different, or they may vanish.", "The fillings of the 5f orbitals in these states weren't compared, so some of the difference between them may not be a coupling of the spins.", "r²SCAN puts the filled 5f levels of neptunium too high and the empty ones too low, so the real gap may be much wider than r²SCAN's, as it was by 1.5 to 2 eV in our tests of three dioxides.", "With spin–orbit coupling a gap in r²SCAN is usually too narrow, so it needn't be nearer the real one than the gap without."], "caution": "Some of these results are doubtful; see the notes after them.", "values": {"magnetic_order": "ferromagnetic", "kind_of_order_is_decided_in_this_method": false, "net_moment_μB_per_formula_unit": 4.0, "magnetisation_T": 0.2, "site_moments_μB": {"Np": 3.4}, "with_spin_orbit": {"sizes_of_spin_moments_μB": {"Np": 3.3}, "net_spin_moment_μB_per_formula_unit": 3.87}, "without_it_on_the_same_k_points": {"sizes_of_spin_moments_μB": {"Np": 3.4}, "net_spin_moment_μB_per_formula_unit": 4.0}, "list_of_orders_from_another_structure_or_filling": [{"order": "spins opposed in half of the Np–Np pairs at 4.09 Å, all at 5.79 Å and all at 13.87 Å", "energy_meV_per_magnetic_atom": -2.9}, {"order": "spins opposed in half of the Np–Np pairs at 4.09 Å, all at 5.79 Å and none at 13.87 Å", "energy_meV_per_magnetic_atom": -0.9}, {"order": "spins opposed in none of the Np–Np pairs at 4.09 Å, none at 5.79 Å and all at 13.87 Å", "energy_meV_per_magnetic_atom": 0.0}, {"order": "parallel spins", "energy_meV_per_magnetic_atom": 0}, {"order": "spins opposed in all of the Np–Np pairs at 4.09 Å, none at 5.79 Å and all at 13.87 Å", "energy_meV_per_magnetic_atom": 67}]}, "structure": {"cell": {"a": 4.092, "c": 13.871}, "sites": [["La", "1a", 0, 0, 0], ["La", "1a", 0, 0, 0.4951], ["La", "1b", 0.5, 0.5, 0.6716], ["Np", "1b", 0.5, 0.5, 0.1747], ["O", "2c", 0.5, 0, 0.0884], ["O", "2c", 0.5, 0, 0.5837], ["Cl", "1a", 0, 0, 0.2677], ["Cl", "1a", 0, 0, 0.7699], ["Cl", "1b", 0.5, 0.5, 0.3978], ["Cl", "1b", 0.5, 0.5, 0.9034]], "relaxed_in": "r²SCAN", "starting_structure": "a calculated one, made by putting other elements into a structure from the Materials Project or the Crystallography Open Database and relaxing it with the learned potential PET-OMat"}, "ground_state": {"method": "r²SCAN", "program": "dft", "energy_above_hull_meV_per_atom": 18}, "notes_on_the_results": {"notes": ["Opposed spins lay about as low or lower in the rougher runs, and that order may not have been relaxed in the structure by which parallel spins then gained, so the kind of order isn't decided.", "By their coarse meshes of k-points, the list's energies can be several meV off.", "The runs in the list of orders had another structure, spin state or filling of the orbitals than the ground state, so their energies don't measure the coupling of its spins.", "This is the lowest state found from 15 collinear starts. The list's distances and energies, per Np, are from rougher runs with fewer k-points, on one structure close to the final one. With the two compared states relaxed and with the full k-points, the best other state lies 63 meV per Np higher.", "Parallel spins gain 432 meV per Np on leaving the crystal's symmetry, under which the electrons share a degenerate level's orbitals equally. That comes from filling some of those orbitals rather than others, together with the distortion, and mostly from the filling if the atoms hardly move.", "Spin–orbit coupling, which the search of orders leaves out, splits an f shell's levels by itself, so the real crystal may gain nothing by distorting."]}}